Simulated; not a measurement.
{"formula": "MgPo2", "space_group": "Pa-3", "property": "Bader charges", "method": {"name": "r²SCAN+rVV10, with Bader's analysis of the density", "program": "our DFT code", "known_error": "In our tests on over 100 crystals, our DFT code's and VASP's mean charges of an element differed by 0.01 e in the median, and by about 0.3 e at most, in perchlorates, where our DFT code's match a calculation with all the electrons."}, "notes": ["A Bader charge is not an oxidation state: in a salt it's usually smaller, and in an alloy it also counts how the atoms share the space.", "Our own script averages the atoms' charges, and gives any maximum of the density on a bond between two like atoms of a non-metal or metalloid to those atoms.", "The values leave out spin–orbit coupling.", "The remaining notes are on the crystal's structure and ground state.", "Nearly all the compounds of Po from which the hull is built are copies of like elements' compounds, so a missing competing phase is likelier than usual.", "The ground state's two gaps alone don't show whether spin–orbit coupling has inverted the bands.", "Without spin–orbit coupling, the gap in r²SCAN+rVV10 of a compound of Pb, Bi or Po can be far wider than the real one, as it is in PbTe and Bi₂Te₃.", "With spin–orbit coupling a gap in r²SCAN+rVV10 is usually too narrow, unless the bands are inverted, so it needn't be nearer the real one than the gap without."], "values": {"mean_charges_e": {"Mg": 1.59, "Po": -0.79}, "mean_basin_volumes_Å3": {"Mg": 7.2, "Po": 44.4}}, "structure": {"cell": {"a": 7.27}, "sites": [["Mg", "4a", 0, 0, 0], ["Po", "8c", 0.3825, 0.3825, 0.3825]], "relaxed_in": "r²SCAN+rVV10", "starting_structure": "a guess, made by putting other elements into another crystal's structure, with its cell estimated from like compounds, by learned potentials and a fit to DFT's volumes"}, "ground_state": {"method": "r²SCAN+rVV10", "program": "our DFT code", "energy_above_hull_meV_per_atom": 7, "magnetic_order": "none"}, "run_times": {"this_property": ["Our DFT code, r²SCAN+rVV10 single point with Bader charges (12 atoms, 5×5×5 k-mesh): 32 s on 4 vCPUs (Intel Xeon)."]}}